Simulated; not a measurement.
{"formula": "Rb3AcSb2O6", "space_group": "P-3m1", "property": "refractive index and optical absorption", "method": {"name": "r²SCAN by independent particles, moved to HSE06's gap, without excitons, local fields, phonons or spin–orbit coupling", "program": "dft", "known_error": "In our tests on 54 crystals with direct gaps over 1.2 eV, it missed the refractive index measured below the gap by 3% on average, while Abbe numbers were about a quarter too high, and absorption near the edge was often only half the measured."}, "notes": ["If p, d or f levels of Sb form a band edge, spin–orbit coupling mixes them, which can brighten a weak or forbidden transition, though not one that parity forbids.", "Coordinates of k are in the reciprocal axes of the conventional cell.", "The remaining notes are on the crystal's structure and ground state.", "The gap in r²SCAN is typically 20 to 30% too narrow, by our tests."], "caution": "Some of these results are doubtful; see the notes after them.", "structure": {"cell": {"a": 6.374, "c": 7.58}, "sites": [["Rb", "1a", 0, 0, 0], ["Rb", "2d", "1/3", "2/3", 0.3486], ["Ac", "1b", 0, 0, 0.5], ["Sb", "2d", "1/3", "2/3", 0.8195], ["O", "6i", 0.18, 0.82, 0.6954]], "relaxed_in": "r²SCAN", "starting_structure": "a calculated one from the Alexandria database"}, "values": {"refractive_index_at_long_wavelengths": 1.83, "electronic_permittivity": 3.34, "refractive_index_at_589_nm": 1.88, "refractive_index_at_589_nm_by_polarisation": {"across c": 1.9, "along c": 1.82}, "birefringence_at_long_wavelengths": 0.063, "birefringence_at_589_nm": 0.08, "abbe_number": 22, "onset_of_direct_absorption_at_1_per_μm_eV": 4.4, "onset_above_band_gap_eV": 0.36, "onset_of_direct_absorption_at_10_per_μm_eV": 4.4, "direct_absorption_at_589_nm_per_μm": 0, "efficiency_of_an_ideal_solar_cell_0.5_μm_thick_by_direct_absorption_percent": 0.0}, "ground_state": {"method": "r²SCAN", "program": "dft", "energy_above_hull_meV_per_atom": 0, "magnetic_order": "none"}, "notes_on_the_results": {"notes": ["Every transition is moved up by 0.69 eV, which makes the least direct gap 4.40 eV, as in HSE06. The band gap in HSE06 is 4.04 eV, and without phonons nothing is absorbed between the two.", "The transition across r²SCAN's least direct gap, at a point near k = (0.18, 0.34, 0.31), is weak: its Kane energy 2|p|²/m is 0.78 eV, as a mean over polarisations (1.1 across c and 0.04 along c). The first transition at that point whose mean Kane energy is 1 eV or more lies 2.77 eV higher. But absorption is strong just above that gap, so the transition across the least direct gap doesn't describe the edge.", "Up to 11 eV, the mean ε₂, smoothed by 0.1 eV, has 5 peaks, of which the lowest in energy and the most prominent are 3.3 at 4.7 eV, 2.1 at 5.4 eV, 4.2 at 7.5 eV and 2.8 at 10.2 eV.", "Spin–orbit coupling, which is left out, narrows the least direct gap by 0.06 eV, and may move the onsets by as much.", "The onsets share the error of HSE06's gap. In our tests on crystals other than halides to which it gave 4 to 6 eV, HSE06 missed 14 measured band gaps by 0.4 eV on average, nearly always too narrow, and 28 edges of absorption by as much, either way."]}, "run_times": {"this_property": ["HSE06 single point with band energies (12 atoms, 18 k-points, bands at 4 k-points): 26 s on 16 vCPUs (Intel Xeon).", "r²SCAN single point with independent-particle optics, 2 runs (12 atoms, 100 k-points): 43 s (1 k-point for the optics, 39 empty bands) and 24 min (63 empty bands, k·p interpolation between the k-points) on 4 vCPUs (Intel Xeon).", "Together these used 1.8 vCPU-hours."]}}